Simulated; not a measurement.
{"formula": "YTa(PO4)2(SO4)", "space_group": "Cc", "property": "effective masses", "method": {"name": "r²SCAN without spin–orbit coupling or phonons, as the bare bands' conductivity masses, averaged over each edge's carriers at 300 K", "program": "The DFT code and BoltzTraP2 26.3.1"}, "notes": ["A carrier's mass is the harmonic mean over directions.", "The distance to the next band is the least at one k-point, among the states within 0.1 eV of the edge.", "Spin–orbit coupling on its heavy atoms can change the masses markedly.", "Values are capped at 50 mₑ. A heavier mass is only rough, and the interpolation's noise can make it far too light.", "Coordinates of k are in the reciprocal axes of the conventional cell.", "The remaining notes are on the crystal's structure and ground state.", "In a wide-gap oxide of Ti, V, Nb, Ta, Mo or W, the gap in r²SCAN is typically 0 to 15% below the measured edge of absorption, by our tests."], "caution": "Some of these results are doubtful; see the notes after them.", "structure": {"cell": {"a": 15.49, "b": 8.919, "c": 9.241, "beta": 124.73}, "sites": [["Y", "4a", -0.0028, 0.2492, -0.008], ["Ta", "4a", 0.2169, 0.2606, 0.6487], ["P", "4a", 0.127, 0.4715, 0.8352], ["P", "4a", 0.4659, 0.3663, 0.8308], ["S", "4a", 0.2442, 0.0811, 0.3408], ["O", "4a", 0.0519, 0.4377, 0.1772], ["O", "4a", 0.0778, 0.3578, 0.8857], ["O", "4a", 0.0671, 0.2121, 0.491], ["O", "4a", 0.1606, 0.1615, 0.1894], ["O", "4a", 0.2019, 0.4212, 0.4962], ["O", "4a", 0.2028, 0.3874, 0.7992], ["O", "4a", 0.2306, 0.084, 0.8046], ["O", "4a", 0.2407, 0.105, 0.4973], ["O", "4a", 0.345, 0.1248, 0.377], ["O", "4a", 0.3688, 0.2773, 0.7996], ["O", "4a", 0.4601, 0.4744, 0.3763], ["O", "4a", 0.4646, 0.3523, 0.6689]], "relaxed_in": "r²SCAN", "starting_structure": "a calculated one from the Materials Project"}, "values": {"electron_mass_mₑ": 5.2, "electron_masses_by_direction_mₑ": {"along c": 2.4, "along b": 6.2, "normal to the bc plane": "over 50"}, "electron_density_of_states_mass_mₑ": 6.0, "effective_density_of_conduction_states_at_300_K_per_cm3": 3.7e+20, "conduction_bottom_at": "zone-boundary point k = (1, 0, 0)", "distance_to_the_next_conduction_band_eV": 0.12, "hole_mass_mₑ": 5.0, "hole_masses_by_direction_mₑ": {"at 2° from c": 2.0, "at 2° from the normal to the bc plane": 21, "along b": 22}, "hole_density_of_states_mass_mₑ": 5.8, "effective_density_of_valence_states_at_300_K_per_cm3": 3.5e+20, "valence_top_at": "zone-boundary point k = (1, 0, 0)", "distance_to_the_next_valence_band_eV": 0.2}, "ground_state": {"method": "r²SCAN", "program": "dft", "energy_above_hull_meV_per_atom": 36, "magnetic_order": "none"}, "notes_on_the_results": {"notes": ["Electrons, whose edge lies at the zone-boundary point k = (1, 0, 0): 2.41 mₑ along c, 6.23 along b and 220 normal to the bc plane, with a harmonic mean of 5.17. Their density-of-states mass, with all bands and valleys, is 5.98 mₑ. At the edge's own wavevector, the next band lies 0.33 eV higher. Among the states within 0.1 eV of the edge, that vertical distance falls to about 0.12 eV."], "on_the_method": {"known_error": "We have no test on bands as narrow as its electrons' and holes', whose masses depend strongly on the functional, and whose real carriers often hop as small polarons."}}, "run_times": {"this_property": ["r²SCAN single point with band energies, 5 runs (34 atoms, 24 k-points): from 22 s (bands at 37 k-points) to 2.6 min (bands at 320 k-points) on 16 vCPUs (AMD EPYC), summing to 9.3 min.", "BoltzTraP2, band interpolation and Boltzmann transport (34 atoms, 11 bands, 480 irreducible k-points): 6 s on 4 vCPUs (Intel Xeon).", "Together these used 2.5 vCPU-hours."]}}